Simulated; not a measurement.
{"formula": "Li7NbO6", "space_group": "R3", "property": "electronic permittivity and Born charges", "method": {"name": "HSE06 perturbation theory, with the ions held, on the structure from r²SCAN", "program": "dft", "known_error": "In our tests of HSE06 on 19 crystals without moments, the electronic permittivity was typically 2% from the measured one, and at worst 35% too low."}, "notes": ["The indices and the reflectance, at normal incidence, hold well below the gap and above the vibrations, and the polarisability is by Clausius and Mossotti's relation. A single permittivity is a mean over directions, and the single index and the reflectance follow from the mean electronic permittivity. The principal indices are listed lowest first, and the birefringence is their spread.", "Tensors have x along a and y in the plane of a and b, and a Born tensor is that of the atom at its site's listed position, with a row for each direction of the field. An element's sites are numbered in the structure's order.", "The structure's stability wasn't tested in HSE06.", "The remaining notes are on the crystal's structure and ground state.", "In a wide-gap oxide of Ti, V, Nb, Ta, Mo or W, the gap in r²SCAN is typically 0 to 15% below the measured edge of absorption, by our tests."], "values": {"electronic_permittivity": 3.26, "refractive_index": 1.81, "principal_refractive_indices": [1.791, 1.791, 1.834], "birefringence": 0.043, "reflectance_below_the_gap": 0.082, "electronic_polarisability_Å3_per_formula_unit": 13.1, "electronic_permittivity_tensor": [[3.21, 0, 0], [0, 3.21, 0], [0, 0, 3.37]], "born_charges_e": [{"site": "Li1", "mean": 1.05, "tensor": [[1.24, 0.01, 0], [-0.01, 1.24, 0], [0, 0, 0.67]]}, {"site": "Li2", "mean": 1.04, "tensor": [[0.85, -0.24, -0.17], [-0.25, 1.11, 0.04], [-0.03, 0.03, 1.15]]}, {"site": "Li3", "mean": 1.02, "tensor": [[0.83, 0.19, 0.09], [0.23, 1.07, -0.2], [0.07, -0.06, 1.15]]}, {"site": "Nb", "mean": 5.75, "tensor": [[5.63, 0.02, 0], [-0.02, 5.63, 0], [0, 0, 6.0]]}, {"site": "O1", "mean": -2.16, "tensor": [[-2.7, 0.19, 0.96], [0.13, -1.5, 0.03], [0.88, 0.02, -2.27]]}, {"site": "O2", "mean": -2.16, "tensor": [[-1.77, -0.46, -0.43], [-0.4, -2.47, -0.78], [-0.44, -0.76, -2.25]]}]}, "structure": {"cell": {"a": 5.516, "c": 14.576}, "sites": [["Li", "3a", 0, 0, 0], ["Li", "9b", 0.0065, 0.3886, 0.4619], ["Li", "9b", 0.0151, 0.7278, 0.5645], ["Nb", "3a", 0, 0, 0.3477], ["O", "9b", 0.0486, 0.6771, 0.095], ["O", "9b", 0.0549, 0.3531, 0.932]], "relaxed_in": "r²SCAN", "starting_structure": "a calculated one from the Materials Project"}, "ground_state": {"method": "r²SCAN", "program": "dft", "energy_above_hull_meV_per_atom": 39, "magnetic_order": "none"}, "run_times": {"this_property": ["HSE06 single point (14 atoms, 25 k-points): 9 s on 16 vCPUs (AMD EPYC).", "HSE06 DFPT permittivity and Born charges with their ground state (14 atoms, 25 k-points, 72-point k-mesh for the field's response in a reduced basis, 256-point k-mesh for the sum of the electric susceptibility, 3×3×3 k-mesh for the exact exchange in that response): 17 min on 32 vCPUs (AMD EPYC).", "Together these used 8.9 vCPU-hours."]}}